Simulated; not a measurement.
{"series": "on amorphous HfO₂ with 6.7 OH per nm²: first a precursor of Hf binds at O–H and loses NMe₂ as HNMe₂; and in this step H₂O replaces the grafted group's NMe₂ with OH, releasing HNMe₂", "what_changes": "the rest of the precursor", "about": "These values are gathered from the members' own records, and the series may have further members that aren't given here. A pair of members is compared in the methods that have both. The methods disagree on it if two put it in opposite orders, each by more than any stated margin, and it's otherwise too close to tell if one is within that margin. Signs are counted likewise. A percentage is null where the mean size is within the margin. Agreement between methods doesn't show that they're right.", "quantities": [{"quantity": "the barrier from the lowest earlier minimum on the surface to the saddle, in eV", "methods_and_checks": ["Plane-wave PAW DFT on slabs in the DFT code, with no zero-point terms. A learned potential proposed the structures, r²SCAN+rVV10 converged them, and any other method is a single point on those. This sort of step missed our check against measurements. Against 4 measured apparent activation energies, of silanes with silica's OH and of water with Al–CH₃, with zero-point terms added, r²SCAN+rVV10 was off by 0.27 eV on average (31% of their mean size), and too low in 2. On the same structures the error was 0.26 eV (30%) in HSE06-D3(BJ), 0.28 eV (33%) in rev-vdW-DF2, 0.48 eV (56%) in RPBE. Of 5 differences over 0.3 eV between those cases, r²SCAN+rVV10 had the right sign in 3, and was off by 0.45 eV (55%) on average. One reference was measured in supercritical CO₂, and one is our slope through two measured rates. No barrier of a metal precursor, or on a nitride, was checked. As a rough test of energies, one molecule's ligand exchanges in r²SCAN+rVV10 released this share of a whole cycle's measured heat, which includes the film's condensation: 72% for Al₂O₃. RPBE has no dispersion term, so can put a state that dispersion binds, as it does a large adsorbed molecule, far too high. The methods' agreement is therefore also counted without it."], "members": [{"member": "Hf(NMe₂)₄", "note": "Its own record lists a doubt. It counts from the gas bound at another site. It lies at whichever site of one amorphous patch its own search chose, so a difference from another member can be that of their sites.", "r²SCAN+rVV10": 0.25, "HSE06-D3(BJ)": 0.24, "rev-vdW-DF2": 0.12, "RPBE": 0.06, "ωB97M-V": 0.41}, {"member": "HfCp(NMe₂)₃", "note": "Its own record lists a doubt. It counts from the gas bound at another site. It lies at whichever site of one amorphous patch its own search chose, so a difference from another member can be that of their sites.", "r²SCAN+rVV10": 0.72, "HSE06-D3(BJ)": 0.76, "rev-vdW-DF2": 0.67, "RPBE": 0.42, "ωB97M-V": 0.81}], "agreement": {"margin": 0.03, "all methods but RPBE": {"on_each_member's_sign": {"agree": 2, "disagree": 0}, "on_each_pair's_order": {"agree": 1, "disagree": 0}}, "all methods": {"on_each_member's_sign": {"agree": 2, "disagree": 0}, "on_each_pair's_order": {"agree": 1, "disagree": 0}}, "HSE06-D3(BJ) against r²SCAN+rVV10": {"on_each_member's_sign": {"agree": 2, "disagree": 0}, "on_each_pair's_order": {"agree": 1, "disagree": 0}, "mean_difference": 0.015, "mean_absolute_difference_as_percent_of_the_mean_size": 5.2, "mean_absolute_difference_in_changes_between_members_as_percent_of_their_mean_size": 10.6}, "rev-vdW-DF2 against r²SCAN+rVV10": {"on_each_member's_sign": {"agree": 2, "disagree": 0}, "on_each_pair's_order": {"agree": 1, "disagree": 0}, "mean_difference": -0.09, "mean_absolute_difference_as_percent_of_the_mean_size": 18.6, "mean_absolute_difference_in_changes_between_members_as_percent_of_their_mean_size": 17.0}, "ωB97M-V against r²SCAN+rVV10": {"on_each_member's_sign": {"agree": 2, "disagree": 0}, "on_each_pair's_order": {"agree": 1, "disagree": 0}, "mean_difference": 0.125, "mean_absolute_difference_as_percent_of_the_mean_size": 25.8, "mean_absolute_difference_in_changes_between_members_as_percent_of_their_mean_size": 14.9}, "RPBE against r²SCAN+rVV10": {"on_each_member's_sign": {"agree": 2, "disagree": 0}, "on_each_pair's_order": {"agree": 1, "disagree": 0}, "mean_difference": -0.245, "mean_absolute_difference_as_percent_of_the_mean_size": 50.5, "mean_absolute_difference_in_changes_between_members_as_percent_of_their_mean_size": 23.4}}}, {"quantity": "the largest rise on the whole way from the reactants to the products, any desorption included, in eV", "methods_and_checks": ["Plane-wave PAW DFT on slabs in the DFT code, with no zero-point terms. A learned potential proposed the structures, r²SCAN+rVV10 converged them, and any other method is a single point on those. This sort of step missed our check against measurements. Against 4 measured apparent activation energies, of silanes with silica's OH and of water with Al–CH₃, with zero-point terms added, r²SCAN+rVV10 was off by 0.27 eV on average (31% of their mean size), and too low in 2. On the same structures the error was 0.26 eV (30%) in HSE06-D3(BJ), 0.28 eV (33%) in rev-vdW-DF2, 0.48 eV (56%) in RPBE. Of 5 differences over 0.3 eV between those cases, r²SCAN+rVV10 had the right sign in 3, and was off by 0.45 eV (55%) on average. One reference was measured in supercritical CO₂, and one is our slope through two measured rates. No barrier of a metal precursor, or on a nitride, was checked. As a rough test of energies, one molecule's ligand exchanges in r²SCAN+rVV10 released this share of a whole cycle's measured heat, which includes the film's condensation: 72% for Al₂O₃. RPBE has no dispersion term, so can put a state that dispersion binds, as it does a large adsorbed molecule, far too high. The methods' agreement is therefore also counted without it."], "members": [{"member": "Hf(NMe₂)₄", "note": "Its own record lists a doubt. It lies at whichever site of one amorphous patch its own search chose, so a difference from another member can be that of their sites.", "r²SCAN+rVV10": 0.57, "HSE06-D3(BJ)": 0.54, "rev-vdW-DF2": 0.44, "RPBE": 0.06, "ωB97M-V": 0.66}, {"member": "HfCp(NMe₂)₃", "note": "Its own record lists a doubt. It counts from the gas bound at another site. It lies at whichever site of one amorphous patch its own search chose, so a difference from another member can be that of their sites.", "r²SCAN+rVV10": 0.72, "HSE06-D3(BJ)": 0.76, "rev-vdW-DF2": 0.67, "RPBE": 0.42, "ωB97M-V": 0.81}], "agreement": {"margin": 0.03, "all methods but RPBE": {"on_each_member's_sign": {"agree": 2, "disagree": 0}, "on_each_pair's_order": {"agree": 1, "disagree": 0}}, "all methods": {"on_each_member's_sign": {"agree": 2, "disagree": 0}, "on_each_pair's_order": {"agree": 1, "disagree": 0}}, "HSE06-D3(BJ) against r²SCAN+rVV10": {"on_each_member's_sign": {"agree": 2, "disagree": 0}, "on_each_pair's_order": {"agree": 1, "disagree": 0}, "mean_difference": 0.005, "mean_absolute_difference_as_percent_of_the_mean_size": 5.4, "mean_absolute_difference_in_changes_between_members_as_percent_of_their_mean_size": 46.7}, "rev-vdW-DF2 against r²SCAN+rVV10": {"on_each_member's_sign": {"agree": 2, "disagree": 0}, "on_each_pair's_order": {"agree": 1, "disagree": 0}, "mean_difference": -0.09, "mean_absolute_difference_as_percent_of_the_mean_size": 14.0, "mean_absolute_difference_in_changes_between_members_as_percent_of_their_mean_size": 53.3}, "ωB97M-V against r²SCAN+rVV10": {"on_each_member's_sign": {"agree": 2, "disagree": 0}, "on_each_pair's_order": {"agree": 1, "disagree": 0}, "mean_difference": 0.09, "mean_absolute_difference_as_percent_of_the_mean_size": 14.0, "mean_absolute_difference_in_changes_between_members_as_percent_of_their_mean_size": 0.0}, "RPBE against r²SCAN+rVV10": {"on_each_member's_sign": {"agree": 2, "disagree": 0}, "on_each_pair's_order": {"agree": 1, "disagree": 0}, "mean_difference": -0.405, "mean_absolute_difference_as_percent_of_the_mean_size": 62.8, "mean_absolute_difference_in_changes_between_members_as_percent_of_their_mean_size": 140.0}}}, {"quantity": "the saddle's energy from the gas, in eV", "methods_and_checks": ["Plane-wave PAW DFT on slabs in the DFT code, with no zero-point terms. A learned potential proposed the structures, r²SCAN+rVV10 converged them, and any other method is a single point on those. This sort of step missed our check against measurements. Against 4 measured apparent activation energies, of silanes with silica's OH and of water with Al–CH₃, with zero-point terms added, r²SCAN+rVV10 was off by 0.27 eV on average (31% of their mean size), and too low in 2. On the same structures the error was 0.26 eV (30%) in HSE06-D3(BJ), 0.28 eV (33%) in rev-vdW-DF2, 0.48 eV (56%) in RPBE. Of 5 differences over 0.3 eV between those cases, r²SCAN+rVV10 had the right sign in 3, and was off by 0.45 eV (55%) on average. One reference was measured in supercritical CO₂, and one is our slope through two measured rates. No barrier of a metal precursor, or on a nitride, was checked. As a rough test of energies, one molecule's ligand exchanges in r²SCAN+rVV10 released this share of a whole cycle's measured heat, which includes the film's condensation: 72% for Al₂O₃. RPBE has no dispersion term, so can put a state that dispersion binds, as it does a large adsorbed molecule, far too high. The methods' agreement is therefore also counted without it."], "members": [{"member": "Hf(NMe₂)₄", "note": "Its own record lists a doubt. It lies at whichever site of one amorphous patch its own search chose, so a difference from another member can be that of their sites.", "r²SCAN+rVV10": -0.62, "HSE06-D3(BJ)": -0.54, "rev-vdW-DF2": -0.6, "RPBE": -0.33, "ωB97M-V": -0.47}, {"member": "HfCp(NMe₂)₃", "note": "Its own record lists a doubt. It lies at whichever site of one amorphous patch its own search chose, so a difference from another member can be that of their sites.", "r²SCAN+rVV10": -0.17, "HSE06-D3(BJ)": -0.05, "rev-vdW-DF2": -0.09, "RPBE": 0.15, "ωB97M-V": -0.09}], "agreement": {"margin": 0.03, "all methods but RPBE": {"on_each_member's_sign": {"agree": 2, "disagree": 0}, "on_each_pair's_order": {"agree": 1, "disagree": 0}}, "all methods": {"on_each_member's_sign": {"agree": 1, "disagree": 1}, "on_each_pair's_order": {"agree": 1, "disagree": 0}}, "HSE06-D3(BJ) against r²SCAN+rVV10": {"on_each_member's_sign": {"agree": 2, "disagree": 0}, "on_each_pair's_order": {"agree": 1, "disagree": 0}, "mean_difference": 0.1, "mean_absolute_difference_as_percent_of_the_mean_size": 25.3, "mean_absolute_difference_in_changes_between_members_as_percent_of_their_mean_size": 8.9}, "rev-vdW-DF2 against r²SCAN+rVV10": {"on_each_member's_sign": {"agree": 2, "disagree": 0}, "on_each_pair's_order": {"agree": 1, "disagree": 0}, "mean_difference": 0.05, "mean_absolute_difference_as_percent_of_the_mean_size": 12.7, "mean_absolute_difference_in_changes_between_members_as_percent_of_their_mean_size": 13.3}, "ωB97M-V against r²SCAN+rVV10": {"on_each_member's_sign": {"agree": 2, "disagree": 0}, "on_each_pair's_order": {"agree": 1, "disagree": 0}, "mean_difference": 0.115, "mean_absolute_difference_as_percent_of_the_mean_size": 29.1, "mean_absolute_difference_in_changes_between_members_as_percent_of_their_mean_size": 15.6}, "RPBE against r²SCAN+rVV10": {"on_each_member's_sign": {"agree": 1, "disagree": 1}, "on_each_pair's_order": {"agree": 1, "disagree": 0}, "mean_difference": 0.305, "mean_absolute_difference_as_percent_of_the_mean_size": 77.2, "mean_absolute_difference_in_changes_between_members_as_percent_of_their_mean_size": 6.7}}}, {"quantity": "the adsorption energy, in eV", "methods_and_checks": ["Plane-wave PAW DFT on slabs in the DFT code, with no zero-point terms. A learned potential proposed the structures, r²SCAN+rVV10 converged them, and any other method is a single point on those. This sort of step missed our check against measurements. Against 4 measured apparent activation energies, of silanes with silica's OH and of water with Al–CH₃, with zero-point terms added, r²SCAN+rVV10 was off by 0.27 eV on average (31% of their mean size), and too low in 2. On the same structures the error was 0.26 eV (30%) in HSE06-D3(BJ), 0.28 eV (33%) in rev-vdW-DF2, 0.48 eV (56%) in RPBE. Of 5 differences over 0.3 eV between those cases, r²SCAN+rVV10 had the right sign in 3, and was off by 0.45 eV (55%) on average. One reference was measured in supercritical CO₂, and one is our slope through two measured rates. No barrier of a metal precursor, or on a nitride, was checked. As a rough test of energies, one molecule's ligand exchanges in r²SCAN+rVV10 released this share of a whole cycle's measured heat, which includes the film's condensation: 72% for Al₂O₃. RPBE has no dispersion term, so can put a state that dispersion binds, as it does a large adsorbed molecule, far too high. The methods' agreement is therefore also counted without it."], "members": [{"member": "Hf(NMe₂)₄", "note": "Its own record lists a doubt. It lies at whichever site of one amorphous patch its own search chose, so a difference from another member can be that of their sites.", "r²SCAN+rVV10": -0.87, "HSE06-D3(BJ)": -0.78, "rev-vdW-DF2": -0.73, "RPBE": -0.21, "ωB97M-V": -0.88}, {"member": "HfCp(NMe₂)₃", "note": "Its own record lists a doubt. It lies at whichever site of one amorphous patch its own search chose, so a difference from another member can be that of their sites.", "r²SCAN+rVV10": -0.89, "HSE06-D3(BJ)": -0.81, "rev-vdW-DF2": -0.76, "RPBE": -0.27, "ωB97M-V": -0.9}], "agreement": {"margin": 0.03, "all methods but RPBE": {"on_each_member's_sign": {"agree": 2, "disagree": 0}, "on_each_pair's_order": {"agree": 0, "disagree": 0, "too_close_to_tell": 1}}, "all methods": {"on_each_member's_sign": {"agree": 2, "disagree": 0}, "on_each_pair's_order": {"agree": 0, "disagree": 0, "too_close_to_tell": 1}}, "HSE06-D3(BJ) against r²SCAN+rVV10": {"on_each_member's_sign": {"agree": 2, "disagree": 0}, "on_each_pair's_order": {"agree": 0, "disagree": 0, "too_close_to_tell": 1}, "mean_difference": 0.085, "mean_absolute_difference_as_percent_of_the_mean_size": 9.7, "mean_absolute_difference_in_changes_between_members_as_percent_of_their_mean_size": null}, "rev-vdW-DF2 against r²SCAN+rVV10": {"on_each_member's_sign": {"agree": 2, "disagree": 0}, "on_each_pair's_order": {"agree": 0, "disagree": 0, "too_close_to_tell": 1}, "mean_difference": 0.135, "mean_absolute_difference_as_percent_of_the_mean_size": 15.3, "mean_absolute_difference_in_changes_between_members_as_percent_of_their_mean_size": null}, "ωB97M-V against r²SCAN+rVV10": {"on_each_member's_sign": {"agree": 2, "disagree": 0}, "on_each_pair's_order": {"agree": 0, "disagree": 0, "too_close_to_tell": 1}, "mean_difference": -0.01, "mean_absolute_difference_as_percent_of_the_mean_size": 1.1, "mean_absolute_difference_in_changes_between_members_as_percent_of_their_mean_size": null}, "RPBE against r²SCAN+rVV10": {"on_each_member's_sign": {"agree": 2, "disagree": 0}, "on_each_pair's_order": {"agree": 0, "disagree": 0, "too_close_to_tell": 1}, "mean_difference": 0.64, "mean_absolute_difference_as_percent_of_the_mean_size": 72.7, "mean_absolute_difference_in_changes_between_members_as_percent_of_their_mean_size": null}}}, {"quantity": "the reaction energy, in eV", "methods_and_checks": ["Plane-wave PAW DFT on slabs in the DFT code, with no zero-point terms. A learned potential proposed the structures, r²SCAN+rVV10 converged them, and any other method is a single point on those. This sort of step missed our check against measurements. Against 4 measured apparent activation energies, of silanes with silica's OH and of water with Al–CH₃, with zero-point terms added, r²SCAN+rVV10 was off by 0.27 eV on average (31% of their mean size), and too low in 2. On the same structures the error was 0.26 eV (30%) in HSE06-D3(BJ), 0.28 eV (33%) in rev-vdW-DF2, 0.48 eV (56%) in RPBE. Of 5 differences over 0.3 eV between those cases, r²SCAN+rVV10 had the right sign in 3, and was off by 0.45 eV (55%) on average. One reference was measured in supercritical CO₂, and one is our slope through two measured rates. No barrier of a metal precursor, or on a nitride, was checked. As a rough test of energies, one molecule's ligand exchanges in r²SCAN+rVV10 released this share of a whole cycle's measured heat, which includes the film's condensation: 72% for Al₂O₃. RPBE has no dispersion term, so can put a state that dispersion binds, as it does a large adsorbed molecule, far too high. The methods' agreement is therefore also counted without it."], "members": [{"member": "Hf(NMe₂)₄", "note": "Its own record lists a doubt. It lies at whichever site of one amorphous patch its own search chose, so a difference from another member can be that of their sites.", "r²SCAN+rVV10": -0.87, "HSE06-D3(BJ)": -0.8, "rev-vdW-DF2": -0.84, "RPBE": -1.14, "ωB97M-V": -0.88}, {"member": "HfCp(NMe₂)₃", "note": "Its own record lists a doubt. It lies at whichever site of one amorphous patch its own search chose, so a difference from another member can be that of their sites.", "r²SCAN+rVV10": -0.93, "HSE06-D3(BJ)": -0.86, "rev-vdW-DF2": -0.93, "RPBE": -1.64, "ωB97M-V": -0.86}], "agreement": {"margin": 0.03, "all methods but RPBE": {"on_each_member's_sign": {"agree": 2, "disagree": 0}, "on_each_pair's_order": {"agree": 0, "disagree": 0, "too_close_to_tell": 1}}, "all methods": {"on_each_member's_sign": {"agree": 2, "disagree": 0}, "on_each_pair's_order": {"agree": 0, "disagree": 0, "too_close_to_tell": 1}}, "HSE06-D3(BJ) against r²SCAN+rVV10": {"on_each_member's_sign": {"agree": 2, "disagree": 0}, "on_each_pair's_order": {"agree": 1, "disagree": 0}, "mean_difference": 0.07, "mean_absolute_difference_as_percent_of_the_mean_size": 7.8, "mean_absolute_difference_in_changes_between_members_as_percent_of_their_mean_size": 0.0}, "rev-vdW-DF2 against r²SCAN+rVV10": {"on_each_member's_sign": {"agree": 2, "disagree": 0}, "on_each_pair's_order": {"agree": 1, "disagree": 0}, "mean_difference": 0.015, "mean_absolute_difference_as_percent_of_the_mean_size": 1.7, "mean_absolute_difference_in_changes_between_members_as_percent_of_their_mean_size": 50.0}, "ωB97M-V against r²SCAN+rVV10": {"on_each_member's_sign": {"agree": 2, "disagree": 0}, "on_each_pair's_order": {"agree": 0, "disagree": 0, "too_close_to_tell": 1}, "mean_difference": 0.03, "mean_absolute_difference_as_percent_of_the_mean_size": 4.4, "mean_absolute_difference_in_changes_between_members_as_percent_of_their_mean_size": 133.3}, "RPBE against r²SCAN+rVV10": {"on_each_member's_sign": {"agree": 2, "disagree": 0}, "on_each_pair's_order": {"agree": 1, "disagree": 0}, "mean_difference": -0.49, "mean_absolute_difference_as_percent_of_the_mean_size": 54.4, "mean_absolute_difference_in_changes_between_members_as_percent_of_their_mean_size": 733.3}}}]}